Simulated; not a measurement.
{"formula": "Ba2B4Se13", "space_group": "P2_1/c", "property": "band gap", "method": {"name": "HSE06, without phonons or spin–orbit coupling, but for the values that name the coupling", "program": "dft", "known_error": "In our tests on 150 semiconductors to which it gave 1 to 4 eV, HSE06 missed the measured gap by 0.3 eV on average, and was up to about 1 eV too narrow in ionic ones."}, "notes": ["Coordinates of k are in the reciprocal axes of the conventional cell."], "values": {"band_gap_eV": 2.25, "gap_type": "direct", "valence_top_at": "Γ", "conduction_bottom_at": "Γ", "least_direct_gap_eV": 2.25, "band_gap_with_spin_orbit_eV": 2.25}, "structure": {"cell": {"a": 12.89, "b": 11.791, "c": 13.103, "beta": 103.54}, "sites": [["Ba", "4e", 0.1028, 0.1008, 0.2197], ["Ba", "4e", 0.3624, 0.5909, 0.1081], ["B", "4e", 0.0299, 0.726, 0.0876], ["B", "4e", 0.2167, 0.2204, 0.52], ["B", "4e", 0.2368, 0.7314, 0.2948], ["B", "4e", 0.4842, 0.7269, 0.3993], ["Se", "4e", 0.0395, 0.1501, 0.8381], ["Se", "4e", 0.0864, 0.1153, 0.4878], ["Se", "4e", 0.1026, 0.6823, 0.4905], ["Se", "4e", 0.1323, 0.6254, 0.1951], ["Se", "4e", 0.1655, 0.6734, 0.8915], ["Se", "4e", 0.1849, 0.1131, 0.9844], ["Se", "4e", 0.2821, 0.2061, 0.6777], ["Se", "4e", 0.2976, 0.6422, 0.7144], ["Se", "4e", 0.3107, 0.1433, 0.433], ["Se", "4e", 0.3543, 0.621, 0.3706], ["Se", "4e", 0.419, 0.1545, 0.1857], ["Se", "4e", 0.4415, 0.6087, 0.8637], ["Se", "4e", 0.4552, 0.2255, 0.9426]], "relaxed_in": "r²SCAN", "starting_structure": "a measured one from the Crystallography Open Database"}, "ground_state": {"method": "r²SCAN", "program": "dft", "energy_above_hull_meV_per_atom": 0, "band_gap_eV": 1.62, "magnetic_order": "none"}, "notes_on_the_results": {"notes": ["The valence bands are as high at the zone-boundary point k = (0.5, 0, 0), to within 0.01 eV.", "Spin–orbit coupling doesn't change the gap in r²SCAN on this structure, and so is taken not to change HSE06's."]}, "run_times": {"this_property": ["HSE06 single point with band energies (76 atoms, 2 k-points, bands at 1 k-point): 66 s on 32 vCPUs (AMD EPYC).", "r²SCAN+SOC single point with band energies (76 atoms, 6 k-points, with a search for the band edges over many further k-points): 3.8 min on 16 vCPUs (AMD EPYC).", "Together these used 95 vCPU-minutes.", "Of these, the runs added for a study of the band edges with spin–orbit coupling (methods run: r²SCAN+SOC) used 60 vCPU-minutes.", "A calculation may also rest on runs that weren't added for it."]}}